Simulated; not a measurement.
{"formula": "YNpBr6", "space_group": "C2", "property": "refractive index and optical absorption", "method": {"name": "r²SCAN+rVV10 by independent particles, moved to HSE06's gap, without excitons, local fields, phonons or spin–orbit coupling", "program": "dft", "known_error": "We have no test on magnets, and in our tests on 54 other crystals with direct gaps over 1.2 eV, it missed the refractive index measured below the gap by 3% on average."}, "notes": ["In a magnet one shift for all transitions is crude, and those within an ion's own shell, which colour many such crystals, are missing. Local fields would lower the index and the absorption most for light polarised perpendicular to its layers. In our tests on four layered semiconductors, that index less the one within the layers was 0.2 to 0.6 too high, so a large birefringence may be half the real one, and a small one many times too small or of the wrong sign. With Np, spin–orbit coupling could lower the edge by anything from almost nothing to about 1.2 eV, and no value from this spectrum is corrected for that. If p, d or f levels of Np form a band edge, spin–orbit coupling mixes them, which can brighten a weak or forbidden transition, though not one that parity forbids, and can shrink the spread between polarisations. r²SCAN+rVV10 misplaces the f levels of Np, so the transitions from or to them are unreliable.", "Spin–orbit coupling, which is left out, splits a partly filled f shell, and may change the gap and this spectrum markedly.", "The onsets share the error of HSE06's gap. We have no test on such magnets, and in our tests on four magnetic dioxides of actinides HSE06 missed the measured gap by 0.3 eV on average.", "Coordinates of k are in the reciprocal axes of the conventional cell.", "The remaining notes are on the crystal's structure and ground state.", "A partly filled 5f shell has several states in r²SCAN, and a calculation can end in one that is up to 0.1 eV per atom above the lowest, with another gap and another ranking of the magnetic orders.", "The ground state's moments on neptunium are the spins alone, without the orbital moments that spin–orbit coupling brings. The real moments on neptunium, and their order, may be quite different, or they may vanish.", "r²SCAN puts the filled 5f levels of neptunium too high and the empty ones too low, so the real gap may be much wider than r²SCAN's, as it was by 1.5 to 2 eV in our tests of three dioxides.", "With spin–orbit coupling a gap in r²SCAN+rVV10 is usually too narrow, so it needn't be nearer the real one than the gap without.", "r²SCAN+rVV10 can choose the wrong magnetic order, or give one to a crystal that really has none."], "caution": "The crystal's structure or ground state is in some doubt; see the notes after the results.", "values": {"refractive_index_at_long_wavelengths": 1.83, "electronic_permittivity": 3.35, "refractive_index_at_589_nm": 1.87, "refractive_index_at_589_nm_by_polarisation": {"nearly perpendicular to the ab plane": 1.83, "along b": 1.88, "at 4° from a": 1.91}, "birefringence_at_long_wavelengths": 0.06, "birefringence_at_589_nm": 0.074, "abbe_number": 27, "onset_of_direct_absorption_at_1_per_μm_eV": 3.46, "onset_above_band_gap_eV": 0.12, "onset_of_direct_absorption_at_10_per_μm_eV": 4.31, "direct_absorption_at_589_nm_per_μm": 0, "efficiency_of_an_ideal_solar_cell_0.5_μm_thick_by_direct_absorption_percent": 1.0}, "structure": {"cell": {"a": 7.316, "b": 12.401, "c": 6.77, "beta": 110.78}, "sites": [["Y", "2a", 0, 0, 0], ["Np", "2a", 0, 0.3357, 0], ["Br", "4c", 0.2324, 0.163, 0.2552], ["Br", "4c", 0.2315, 0.9969, 0.7495], ["Br", "4c", 0.2504, 0.3426, 0.7506]], "relaxed_in": "r²SCAN+rVV10", "starting_structure": "a calculated one from the Open Quantum Materials Database"}, "ground_state": {"method": "r²SCAN+rVV10", "program": "dft", "energy_above_hull_meV_per_atom": 47, "magnetic_order": "ferromagnetic", "kind_of_order_is_decided_in_this_method": false}, "notes_on_the_results": {"notes": ["Every transition is moved up by 1.53 eV, which makes the least direct gap 3.40 eV, as in HSE06. The band gap in HSE06 is 3.34 eV, and without phonons nothing is absorbed between the two.", "The transition across r²SCAN+rVV10's least direct gap, at a point near k = (0.41, 0, −0.4), is forbidden or nearly so: its Kane energy 2|p|²/m is under 0.01 eV. No transition at that point up to 3.0 eV higher has a mean Kane energy of 1 eV.", "Some polarisation reaches 1 per μm at 3.44 eV, and at 3.60 eV all of them do, a spread of 0.17 eV. The first polarisation lies at 7° from a and the last nearly perpendicular to the ab plane, 90° apart. In between, the strongest absorption falls back to 2.0 per μm, at 3.52 eV.", "Up to 10 eV, the mean ε₂, smoothed by 0.1 eV, has peaks of 0.17 at 3.6 eV, 1.2 at 4.5 eV and 4.4 at 6.8 eV.", "The remaining notes are on the crystal's structure and ground state.", "The magnetic order is undecided, since the lowest states are too close to rank with confidence."]}, "run_times": {"this_property": ["HSE06 single point with band energies, 2 runs (8 atoms, 3×3×3 k-mesh, bands at 7 k-points, spin-polarised): 2.9 to 3.3 min each on 16 vCPUs (Intel Xeon).", "PBEsol+U single point, 2 runs (8 atoms, 12 k-points, spin-polarised): 9 to 15 s each on 4 vCPUs (Intel Xeon).", "PBEsol+U search for the lowest filling of the orbitals (8 atoms, 12 k-points, spin-polarised, light settings): 23 s on 4 vCPUs (Intel Xeon).", "r²SCAN+rVV10 single point with independent-particle optics, 2 runs (8 atoms, 162 k-points, spin-polarised): 98 s (1 k-point for the optics, 34 empty bands) and 5.4 min (67 empty bands, k·p interpolation between the k-points) on 16 vCPUs (Intel Xeon).", "Together these used 3.6 vCPU-hours."]}}